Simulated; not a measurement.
{"material": "amorphous Zn₀.₆Sc₀.₄O₁.₂ on GaN", "family": "amorphous insulators on GaN and silicon carbide", "design": {"channel": "GaN", "host": "Zn", "guest": "Sc", "share": 0.4, "nitrogen": 0}, "what": "one periodic stack of amorphous Zn₀.₆Sc₀.₄O₁.₂ and GaN(0001), with two interfaces", "formula": "Ga120Sc24Zn36H18N120O81", "method": "Quenched from the melt with the learned potential PET-MAD, and partly relaxed in r²SCAN with the channel's inner planes held. The barriers use this stack's line-up, HSE06 edges for the channel, and dielectric-dependent PBE0 edges for the vibrating glass. The channel is two mirrored halves, whose backs are capped with hydrogen and face each other across a gap.", "check_against_measurements": {"summary": "Barriers for holes were compared with 18 photoemission values from three groups, mostly of simple oxides on GaN. A change of insulator within one group's values was 0.63 eV off, against 1.03 eV for predicting no change, but among the metal oxides alone it was hardly better than predicting no change. Barriers for electrons failed the same check (1.6 eV off, no better than no change), and oxynitrides, the interface's own dipole and the other properties are unchecked.", "properties": {"barrier for holes": {"bar": "missed, with an error in a change of 0.63 eV, where 0.5 was allowed and predicting no change gives 1.03", "least_change_taken_as_resolved": "0.65 eV"}}, "failed": {"barrier for electrons": "an error in a change of 1.63 eV, against a bar of 0.50 and 1.60 for predicting no change"}}, "known_limit": "Against 12 measured cases on GaN and SiC, ten of this method's conduction edges were within about 0.8 eV, as often high as low. MgO's was about 3 eV too low, and that of an oxide of Al and Ti 1.5 eV too high. So a change in the barrier for electrons between insulators was no better than predicting none.", "caveats": ["By our own rule, a cell is partly crystallised if its cations' strongest Bragg peak is over half a perfect crystal's. Glassy ones have 0.15 to 0.4 of it, and some lie between.", "The hybrid's gaps of these glasses can miss those of real films by about 2 eV either way. Silica's is 9.9 eV against a measured 8.9 (Afanas'ev and Stesmans, 2000), and MgO's barriers on GaN are 2.3 eV for holes and 0.1 for electrons, against a measured 1.2 and 2.8 (Supardan and colleagues, 2019)."], "against_photoemission": "This very pair wasn't compared. In the check's ZnO on GaN, the barrier for holes is 0.71 eV below one group's measured value. This design may miss by another amount.", "quench_ps": 13.8, "partly_crystallised": false, "strongest_bragg_peak_of_the_cations": 0.402, "barriers_ev": {"electrons": 0.611, "holes": 0.618}, "r2scan_gap_at_one_k_point_ev": 1.5, "largest_force_left_ev_angstrom": 0.413, "structure_from_learned_potential": {"lattice_angstrom": [[9.567, 5.524, 0.0], [-9.567, 5.524, 0.0], [0.0, 0.0, 49.508]], "sites_fractional": [["Ga", 0.9999, 0.4991, 0.5655], ["Ga", 0.1669, 0.8337, 0.5659], ["Ga", 0.0002, 0.9995, 0.5681], ["Ga", 0.1661, 0.331, 0.5672], ["Ga", 0.3327, 0.665, 0.5655], ["Ga", 0.3322, 0.166, 0.5673], ["Ga", 0.4999, 0.5004, 0.5664], ["Ga", 0.6667, 0.8328, 0.5657], ["Ga", 0.5001, 0.001, 0.5663], ["Ga", 0.6678, 0.3347, 0.5668], ["Ga", 0.834, 0.667, 0.5676], ["Ga", 0.8329, 0.1665, 0.5663], ["N", 0.1667, 0.6669, 0.5532], ["N", 0.3337, 0.0012, 0.5537], ["N", 0.1658, 0.1649, 0.5543], ["N", 0.332, 0.4975, 0.5537], ["N", 0.5, 0.8338, 0.5535], ["N", 0.4991, 0.3324, 0.5541], ["N", 0.6674, 0.6662, 0.5537], ["N", 0.8343, 0.9998, 0.554], ["N", 0.6668, 0.1674, 0.5538], ["N", 0.8334, 0.5012, 0.5539], ["N", 0.9993, 0.8335, 0.5542], ["N", 0.0005, 0.3319, 0.5536], ["Ga", 0.1667, 0.6668, 0.514], ["Ga", 0.3335, 0.0005, 0.5143], ["Ga", 0.1665, 0.1662, 0.5147], ["Ga", 0.333, 0.4993, 0.5142], ["Ga", 0.5001, 0.8336, 0.5141], ["Ga", 0.4998, 0.3329, 0.5145], ["Ga", 0.667, 0.6664, 0.5143], ["Ga", 0.834, 0.0002, 0.5144], ["Ga", 0.6668, 0.1669, 0.5143], ["Ga", 0.8332, 0.5004, 0.5144], ["Ga", 0.9996, 0.8335, 0.5146], ["Ga", 0.0003, 0.333, 0.5142], ["N", 0.0, 0.5, 0.5013], ["N", 0.1667, 0.8333, 0.5013], ["N", 0.0, 0.0, 0.5013], ["N", 0.1667, 0.3333, 0.5013], ["N", 0.3333, 0.6667, 0.5013], ["N", 0.3333, 0.1667, 0.5013], ["N", 0.5, 0.5, 0.5013], ["N", 0.6667, 0.8333, 0.5013], ["N", 0.5, 0.0, 0.5013], ["N", 0.6667, 0.3333, 0.5013], ["N", 0.8333, 0.6667, 0.5013], ["N", 0.8333, 0.1667, 0.5013], ["Ga", 0.0, 0.5, 0.4618], ["Ga", 0.1667, 0.8333, 0.4618], ["Ga", 0.0, 0.0, 0.4618], ["Ga", 0.1667, 0.3333, 0.4618], ["Ga", 0.3333, 0.6667, 0.4618], ["Ga", 0.3333, 0.1667, 0.4618], ["Ga", 0.5, 0.5, 0.4618], ["Ga", 0.6667, 0.8333, 0.4618], ["Ga", 0.5, 0.0, 0.4618], ["Ga", 0.6667, 0.3333, 0.4618], ["Ga", 0.8333, 0.6667, 0.4618], ["Ga", 0.8333, 0.1667, 0.4618], ["N", 0.1667, 0.6667, 0.4489], ["N", 0.3333, 1.0, 0.4489], ["N", 0.1667, 0.1667, 0.4489], ["N", 0.3333, 0.5, 0.4489], ["N", 0.5, 0.8333, 0.4489], ["N", 0.5, 0.3333, 0.4489], ["N", 0.6667, 0.6667, 0.4489], ["N", 0.8333, 1.0, 0.4489], ["N", 0.6667, 0.1667, 0.4489], ["N", 0.8333, 0.5, 0.4489], ["N", 0.0, 0.8333, 0.4489], ["N", 1.0, 0.3333, 0.4489], ["Ga", 0.1667, 0.6667, 0.4093], ["Ga", 0.3333, 1.0, 0.4093], ["Ga", 0.1667, 0.1667, 0.4093], ["Ga", 0.3333, 0.5, 0.4093], ["Ga", 0.5, 0.8333, 0.4093], ["Ga", 0.5, 0.3333, 0.4093], ["Ga", 0.6667, 0.6667, 0.4093], ["Ga", 0.8333, 1.0, 0.4093], ["Ga", 0.6667, 0.1667, 0.4093], ["Ga", 0.8333, 0.5, 0.4093], ["Ga", 0.0, 0.8333, 0.4093], ["Ga", 1.0, 0.3333, 0.4093], ["N", 0.0, 0.5, 0.3964], ["N", 0.1667, 0.8333, 0.3964], ["N", 0.0, 0.0, 0.3964], ["N", 0.1667, 0.3333, 0.3964], ["N", 0.3333, 0.6667, 0.3964], ["N", 0.3333, 0.1667, 0.3964], ["N", 0.5, 0.5, 0.3964], ["N", 0.6667, 0.8333, 0.3964], ["N", 0.5, 0.0, 0.3964], ["N", 0.6667, 0.3333, 0.3964], ["N", 0.8333, 0.6667, 0.3964], ["N", 0.8333, 0.1667, 0.3964], ["Ga", 0.0, 0.5, 0.3569], ["Ga", 0.1667, 0.8333, 0.3569], ["Ga", 0.0, 0.0, 0.3569], ["Ga", 0.1667, 0.3333, 0.3569], ["Ga", 0.3333, 0.6667, 0.3569], ["Ga", 0.3333, 0.1667, 0.3569], ["Ga", 0.5, 0.5, 0.3569], ["Ga", 0.6667, 0.8333, 0.3569], ["Ga", 0.5, 0.0, 0.3569], ["Ga", 0.6667, 0.3333, 0.3569], ["Ga", 0.8333, 0.6667, 0.3569], ["Ga", 0.8333, 0.1667, 0.3569], ["N", 0.1667, 0.6667, 0.344], ["N", 0.3333, 1.0, 0.344], ["N", 0.1667, 0.1667, 0.344], ["N", 0.3333, 0.5, 0.344], ["N", 0.5, 0.8333, 0.344], ["N", 0.5, 0.3333, 0.344], ["N", 0.6667, 0.6667, 0.344], ["N", 0.8333, 1.0, 0.344], ["N", 0.6667, 0.1667, 0.344], ["N", 0.8333, 0.5, 0.344], ["N", 0.0, 0.8333, 0.344], ["N", 1.0, 0.3333, 0.344], ["H", 0.3333, 1.0, 0.3234], ["H", 0.1667, 0.1667, 0.3234], ["H", 0.3333, 0.5, 0.3234], ["H", 0.5, 0.8333, 0.3234], ["H", 0.6667, 0.6667, 0.3234], ["H", 0.6667, 0.1667, 0.3234], ["H", 0.8333, 0.5, 0.3234], ["H", 0.0, 0.8333, 0.3234], ["H", 1.0, 0.3333, 0.3234], ["Ga", 0.0016, 0.5022, 0.9998], ["Ga", 0.1685, 0.8353, 0.0009], ["Ga", 0.0011, 0.0006, 0.9996], ["Ga", 0.1662, 0.3339, 0.9992], ["Ga", 0.3338, 0.668, 0.0006], ["Ga", 0.3329, 0.1683, 0.0003], ["Ga", 0.5036, 0.5023, 0.9984], ["Ga", 0.6692, 0.8345, 0.9992], ["Ga", 0.5003, 0.001, 0.0011], ["Ga", 0.6665, 0.335, 0.0003], ["Ga", 0.834, 0.6668, 0.9984], ["Ga", 0.8334, 0.1689, 0.9997], ["N", 0.1672, 0.6674, 0.0133], ["N", 0.3339, 0.0028, 0.0136], ["N", 0.1659, 0.168, 0.0126], ["N", 0.3347, 0.4997, 0.0119], ["N", 0.5024, 0.8339, 0.0128], ["N", 0.4999, 0.3355, 0.0127], ["N", 0.6686, 0.6675, 0.0122], ["N", 0.8344, 0.0019, 0.0123], ["N", 0.6677, 0.1686, 0.0131], ["N", 0.8345, 0.5018, 0.0125], ["N", 0.9989, 0.833, 0.0125], ["N", 0.0012, 0.335, 0.0126], ["Ga", 0.1667, 0.6666, 0.0526], ["Ga", 0.3334, 0.0005, 0.0527], ["Ga", 0.1665, 0.1669, 0.0522], ["Ga", 0.3338, 0.4996, 0.0519], ["Ga", 0.5007, 0.8333, 0.0524], ["Ga", 0.5, 0.3339, 0.0522], ["Ga", 0.667, 0.6666, 0.0519], ["Ga", 0.8335, 0.0002, 0.052], ["Ga", 0.6672, 0.1672, 0.0525], ["Ga", 0.8337, 0.5007, 0.0521], ["Ga", 0.9994, 0.833, 0.0521], ["Ga", 0.0004, 0.3336, 0.0522], ["N", 0.0, 0.5, 0.0654], ["N", 0.1667, 0.8333, 0.0654], ["N", 0.0, 0.0, 0.0654], ["N", 0.1667, 0.3333, 0.0654], ["N", 0.3333, 0.6667, 0.0654], ["N", 0.3333, 0.1667, 0.0654], ["N", 0.5, 0.5, 0.0654], ["N", 0.6667, 0.8333, 0.0654], ["N", 0.5, 0.0, 0.0654], ["N", 0.6667, 0.3333, 0.0654], ["N", 0.8333, 0.6667, 0.0654], ["N", 0.8333, 0.1667, 0.0654], ["Ga", 0.0, 0.5, 0.1049], ["Ga", 0.1667, 0.8333, 0.1049], ["Ga", 0.0, 0.0, 0.1049], ["Ga", 0.1667, 0.3333, 0.1049], ["Ga", 0.3333, 0.6667, 0.1049], ["Ga", 0.3333, 0.1667, 0.1049], ["Ga", 0.5, 0.5, 0.1049], ["Ga", 0.6667, 0.8333, 0.1049], ["Ga", 0.5, 0.0, 0.1049], ["Ga", 0.6667, 0.3333, 0.1049], ["Ga", 0.8333, 0.6667, 0.1049], ["Ga", 0.8333, 0.1667, 0.1049], ["N", 0.1667, 0.6667, 0.1178], ["N", 0.3333, 1.0, 0.1178], ["N", 0.1667, 0.1667, 0.1178], ["N", 0.3333, 0.5, 0.1178], ["N", 0.5, 0.8333, 0.1178], ["N", 0.5, 0.3333, 0.1178], ["N", 0.6667, 0.6667, 0.1178], ["N", 0.8333, 1.0, 0.1178], ["N", 0.6667, 0.1667, 0.1178], ["N", 0.8333, 0.5, 0.1178], ["N", 0.0, 0.8333, 0.1178], ["N", 1.0, 0.3333, 0.1178], ["Ga", 0.1667, 0.6667, 0.1574], ["Ga", 0.3333, 1.0, 0.1574], ["Ga", 0.1667, 0.1667, 0.1574], ["Ga", 0.3333, 0.5, 0.1574], ["Ga", 0.5, 0.8333, 0.1574], ["Ga", 0.5, 0.3333, 0.1574], ["Ga", 0.6667, 0.6667, 0.1574], ["Ga", 0.8333, 1.0, 0.1574], ["Ga", 0.6667, 0.1667, 0.1574], ["Ga", 0.8333, 0.5, 0.1574], ["Ga", 0.0, 0.8333, 0.1574], ["Ga", 1.0, 0.3333, 0.1574], ["N", 0.0, 0.5, 0.1703], ["N", 0.1667, 0.8333, 0.1703], ["N", 0.0, 0.0, 0.1703], ["N", 0.1667, 0.3333, 0.1703], ["N", 0.3333, 0.6667, 0.1703], ["N", 0.3333, 0.1667, 0.1703], ["N", 0.5, 0.5, 0.1703], ["N", 0.6667, 0.8333, 0.1703], ["N", 0.5, 0.0, 0.1703], ["N", 0.6667, 0.3333, 0.1703], ["N", 0.8333, 0.6667, 0.1703], ["N", 0.8333, 0.1667, 0.1703], ["Ga", 0.0, 0.5, 0.2098], ["Ga", 0.1667, 0.8333, 0.2098], ["Ga", 0.0, 0.0, 0.2098], ["Ga", 0.1667, 0.3333, 0.2098], ["Ga", 0.3333, 0.6667, 0.2098], ["Ga", 0.3333, 0.1667, 0.2098], ["Ga", 0.5, 0.5, 0.2098], ["Ga", 0.6667, 0.8333, 0.2098], ["Ga", 0.5, 0.0, 0.2098], ["Ga", 0.6667, 0.3333, 0.2098], ["Ga", 0.8333, 0.6667, 0.2098], ["Ga", 0.8333, 0.1667, 0.2098], ["N", 0.1667, 0.6667, 0.2228], ["N", 0.3333, 1.0, 0.2228], ["N", 0.1667, 0.1667, 0.2228], ["N", 0.3333, 0.5, 0.2228], ["N", 0.5, 0.8333, 0.2228], ["N", 0.5, 0.3333, 0.2228], ["N", 0.6667, 0.6667, 0.2228], ["N", 0.8333, 1.0, 0.2228], ["N", 0.6667, 0.1667, 0.2228], ["N", 0.8333, 0.5, 0.2228], ["N", 0.0, 0.8333, 0.2228], ["N", 1.0, 0.3333, 0.2228], ["H", 0.3333, 1.0, 0.2434], ["H", 0.1667, 0.1667, 0.2434], ["H", 0.3333, 0.5, 0.2434], ["H", 0.5, 0.8333, 0.2434], ["H", 0.6667, 0.6667, 0.2434], ["H", 0.6667, 0.1667, 0.2434], ["H", 0.8333, 0.5, 0.2434], ["H", 0.0, 0.8333, 0.2434], ["H", 1.0, 0.3333, 0.2434], ["O", 0.8514, 0.0186, 0.9194], ["Sc", 0.1574, 0.6628, 0.6247], ["O", 0.3465, 0.5043, 0.6961], ["O", 0.6643, 0.8321, 0.6036], ["Zn", 0.7109, 0.8455, 0.8471], ["O", 0.721, 0.4613, 0.7604], ["Zn", 0.0673, 0.5573, 0.8879], ["Sc", 0.3315, 0.6965, 0.8443], ["Sc", 0.6709, 0.6685, 0.6277], ["O", 0.165, 0.9924, 0.6477], ["O", 0.9978, 0.6628, 0.647], ["O", 0.2242, 0.2222, 0.9083], ["O", 0.5029, 0.5034, 0.6039], ["O", 0.3337, 0.6636, 0.6029], ["Sc", 0.8312, 0.0008, 0.6265], ["Zn", 0.2037, 0.6519, 0.7852], ["Sc", 0.6553, 0.8369, 0.6809], ["O", 0.004, 0.504, 0.962], ["O", 0.6781, 0.8329, 0.9615], ["Sc", 0.4947, 0.1615, 0.9416], ["O", 0.6595, 0.6736, 0.6984], ["O", 0.664, 0.1876, 0.6986], ["O", 0.8436, 0.5364, 0.8149], ["O", 0.6521, 0.9832, 0.6493], ["Zn", 0.0076, 0.6597, 0.8331], ["Zn", 0.9928, 0.164, 0.9441], ["Zn", 0.8425, 0.7509, 0.7043], ["Zn", 0.3252, 0.9662, 0.8406], ["Zn", 0.0304, 0.477, 0.7292], ["Zn", 0.8662, 0.0773, 0.8825], ["O", 0.3473, 0.853, 0.8691], ["Zn", 0.6816, 0.5974, 0.7649], ["Sc", 0.5029, 0.3336, 0.6264], ["O", 0.7853, 0.2673, 0.7492], ["Zn", 0.9581, 0.1067, 0.6861], ["Sc", 0.68, 0.4983, 0.935], ["O", 0.8784, 0.488, 0.7056], ["O", 0.012, 0.8401, 0.9178], ["O", 0.8351, 0.1765, 0.962], ["O", 0.3445, 0.0058, 0.6996], ["O", 0.6988, 0.6607, 0.9097], ["O", 0.3161, 0.8222, 0.7587], ["O", 0.8019, 0.84, 0.6514], ["Sc", 0.5113, 0.4907, 0.6818], ["O", 0.1697, 0.6813, 0.9193], ["Zn", 0.1695, 0.9965, 0.9428], ["O", 0.1795, 0.651, 0.7037], ["O", 0.6621, 0.3366, 0.9628], ["O", 0.8328, 0.166, 0.6039], ["Zn", 0.8262, 0.5015, 0.6293], ["Zn", 0.0194, 0.6555, 0.6855], ["Sc", 0.3164, 0.642, 0.6763], ["Sc", 0.3423, 0.8395, 0.9399], ["O", 0.9895, 0.1667, 0.6476], ["O", 0.4945, 0.0019, 0.964], ["Zn", 0.0688, 0.0356, 0.8622], ["O", 0.9971, 0.309, 0.7056], ["Zn", 0.877, 0.733, 0.8868], ["Sc", 0.7009, 0.3601, 0.7258], ["O", 0.511, 0.8429, 0.921], ["Zn", 0.166, 0.9913, 0.6887], ["O", 0.3858, 0.4065, 0.8695], ["Sc", 0.3206, 0.8378, 0.7202], ["O", 0.6661, 0.3372, 0.6042], ["O", 0.331, 0.1746, 0.9626], ["O", 0.5002, 0.6756, 0.6511], ["O", 0.8352, 0.665, 0.9601], ["O", 0.8116, 0.4479, 0.9134], ["O", 0.3301, 0.1635, 0.6054], ["Zn", 0.0164, 0.6845, 0.9434], ["Zn", 0.6701, 0.1759, 0.625], ["O", 0.1924, 0.7553, 0.8195], ["O", 0.6903, 0.9253, 0.8156], ["O", 0.2424, 0.0442, 0.864], ["O", 0.4947, 0.1579, 0.6489], ["Sc", 0.1684, 0.5078, 0.9385], ["O", 0.174, 0.5101, 0.6472], ["O", 0.4758, 0.0383, 0.8164], ["O", 0.3868, 0.7071, 0.8036], ["O", 0.0387, 0.1893, 0.8641], ["Sc", 0.8426, 0.8433, 0.937], ["O", 0.5357, 0.3615, 0.7055], ["O", 0.176, 0.8391, 0.9639], ["Zn", 0.5449, 0.0171, 0.6782], ["O", 0.5264, 0.7367, 0.8636], ["Zn", 0.6759, 0.0052, 0.9404], ["O", 0.6435, 0.7304, 0.7625], ["Sc", 0.0014, 0.3382, 0.6268], ["O", 0.3501, 0.3425, 0.6487], ["Sc", 0.3284, 0.9933, 0.6281], ["Zn", 0.5017, 0.5873, 0.8883], ["Sc", 0.3919, 0.245, 0.8826], ["Sc", 0.7231, 0.2687, 0.8891], ["Zn", 0.4698, 0.193, 0.6874], ["Sc", 0.3364, 0.3405, 0.9389], ["Zn", 0.8329, 0.3404, 0.9449], ["O", 0.5019, 0.3268, 0.9186], ["Zn", 0.5344, 0.9085, 0.8841], ["Zn", 0.1935, 0.8644, 0.8911], ["O", 0.9971, 0.9992, 0.6059], ["O", 0.3288, 0.0008, 0.9196], ["Zn", 0.7067, 0.3754, 0.8342], ["O", 0.0253, 0.816, 0.7037], ["O", 0.7897, 0.9974, 0.7046], ["O", 0.498, 0.9993, 0.6041], ["O", 0.6454, 0.5002, 0.6493], ["Sc", 0.4942, 0.8297, 0.6243], ["O", 0.1622, 0.3326, 0.9606], ["O", 0.3451, 0.5158, 0.9184], ["Zn", 0.6691, 0.0808, 0.826], ["O", 0.0395, 0.381, 0.9089], ["Zn", 0.5762, 0.7764, 0.7919], ["O", 0.4722, 0.8309, 0.696], ["O", 0.3294, 0.8177, 0.6463], ["O", 0.1711, 0.834, 0.6033], ["O", 0.5126, 0.5087, 0.9604], ["O", 0.0055, 0.0014, 0.9618], ["Zn", 0.0019, 0.8308, 0.627], ["Zn", 0.7896, 0.1397, 0.7258], ["O", 0.1461, 0.1531, 0.6915], ["O", 0.7021, 0.082, 0.8688], ["Zn", 0.8551, 0.3276, 0.6829], ["Zn", 0.4, 0.9019, 0.7912], ["O", 0.3298, 0.6695, 0.9631], ["O", 0.7652, 0.2668, 0.8127], ["O", 0.6484, 0.1541, 0.9203], ["O", 0.8344, 0.3353, 0.6455], ["Zn", 0.1863, 0.3348, 0.6999], ["O", 0.0066, 0.4966, 0.6027], ["Zn", 0.3301, 0.4912, 0.624], ["Sc", 0.184, 0.3604, 0.8828], ["Zn", 0.4984, 0.6783, 0.9437], ["O", 0.8317, 0.6708, 0.6054], ["Sc", 0.1714, 0.1706, 0.6334], ["O", 0.1879, 0.5283, 0.8621], ["O", 0.0149, 0.6899, 0.8716], ["O", 0.1637, 0.3239, 0.605], ["Sc", 0.8452, 0.4031, 0.7831], ["O", 0.8771, 0.8819, 0.8647], ["O", 0.0457, 0.5099, 0.7672], ["O", 0.5939, 0.2929, 0.8647]]}, "structure_after_r2scan": {"lattice_angstrom": [[9.567, 5.524, 0.0], [-9.567, 5.524, 0.0], [0.0, 0.0, 49.508]], "sites_fractional": [["Ga", 0.9993, 0.4979, 0.566], ["Ga", 0.1663, 0.8326, 0.5663], ["Ga", 0.9997, 0.9984, 0.568], ["Ga", 0.1655, 0.3304, 0.5671], ["Ga", 0.332, 0.664, 0.5658], ["Ga", 0.3318, 0.1648, 0.5673], ["Ga", 0.4993, 0.4992, 0.5666], ["Ga", 0.6662, 0.8318, 0.5659], ["Ga", 0.4995, 0.0, 0.5667], ["Ga", 0.6674, 0.3338, 0.5672], ["Ga", 0.8338, 0.6661, 0.5679], ["Ga", 0.8325, 0.1656, 0.5667], ["N", 0.1661, 0.6659, 0.5535], ["N", 0.3332, 0.9999, 0.5539], ["N", 0.1656, 0.1642, 0.5543], ["N", 0.3318, 0.497, 0.5538], ["N", 0.4996, 0.8329, 0.5538], ["N", 0.4989, 0.3317, 0.5543], ["N", 0.6671, 0.6653, 0.554], ["N", 0.8338, 0.9991, 0.5541], ["N", 0.6664, 0.1666, 0.5541], ["N", 0.8331, 0.5002, 0.5541], ["N", 0.9991, 0.8325, 0.5543], ["N", 0.9998, 0.3311, 0.5537], ["Ga", 0.1666, 0.6667, 0.5142], ["Ga", 0.3334, 0.0003, 0.5144], ["Ga", 0.1665, 0.1662, 0.5147], ["Ga", 0.333, 0.4993, 0.5143], ["Ga", 0.5001, 0.8336, 0.5143], ["Ga", 0.4998, 0.3329, 0.5146], ["Ga", 0.667, 0.6664, 0.5145], ["Ga", 0.8339, 0.0001, 0.5145], ["Ga", 0.6667, 0.1669, 0.5145], ["Ga", 0.8332, 0.5003, 0.5145], ["Ga", 0.9995, 0.8333, 0.5147], ["Ga", 0.0002, 0.3329, 0.5143], ["N", 0.0, 0.5, 0.5013], ["N", 0.1667, 0.8333, 0.5013], ["N", 0.0, 0.0, 0.5013], ["N", 0.1667, 0.3333, 0.5013], ["N", 0.3333, 0.6667, 0.5013], ["N", 0.3333, 0.1667, 0.5013], ["N", 0.5, 0.5, 0.5013], ["N", 0.6667, 0.8333, 0.5013], ["N", 0.5, 0.0, 0.5013], ["N", 0.6667, 0.3333, 0.5013], ["N", 0.8333, 0.6667, 0.5013], ["N", 0.8333, 0.1667, 0.5013], ["Ga", 0.0, 0.5, 0.4618], ["Ga", 0.1667, 0.8333, 0.4618], ["Ga", 0.0, 0.0, 0.4618], ["Ga", 0.1667, 0.3333, 0.4618], ["Ga", 0.3333, 0.6667, 0.4618], ["Ga", 0.3333, 0.1667, 0.4618], ["Ga", 0.5, 0.5, 0.4618], ["Ga", 0.6667, 0.8333, 0.4618], ["Ga", 0.5, 0.0, 0.4618], ["Ga", 0.6667, 0.3333, 0.4618], ["Ga", 0.8333, 0.6667, 0.4618], ["Ga", 0.8333, 0.1667, 0.4618], ["N", 0.1667, 0.6667, 0.4489], ["N", 0.3333, 1.0, 0.4489], ["N", 0.1667, 0.1667, 0.4489], ["N", 0.3333, 0.5, 0.4489], ["N", 0.5, 0.8333, 0.4489], ["N", 0.5, 0.3333, 0.4489], ["N", 0.6667, 0.6667, 0.4489], ["N", 0.8333, 1.0, 0.4489], ["N", 0.6667, 0.1667, 0.4489], ["N", 0.8333, 0.5, 0.4489], ["N", 0.0, 0.8333, 0.4489], ["N", 1.0, 0.3333, 0.4489], ["Ga", 0.1667, 0.6667, 0.4093], ["Ga", 0.3333, 1.0, 0.4093], ["Ga", 0.1667, 0.1667, 0.4093], ["Ga", 0.3333, 0.5, 0.4093], ["Ga", 0.5, 0.8333, 0.4093], ["Ga", 0.5, 0.3333, 0.4093], ["Ga", 0.6667, 0.6667, 0.4093], ["Ga", 0.8333, 1.0, 0.4093], ["Ga", 0.6667, 0.1667, 0.4093], ["Ga", 0.8333, 0.5, 0.4093], ["Ga", 0.0, 0.8333, 0.4093], ["Ga", 1.0, 0.3333, 0.4093], ["N", 0.0, 0.5, 0.3964], ["N", 0.1667, 0.8333, 0.3964], ["N", 0.0, 0.0, 0.3964], ["N", 0.1667, 0.3333, 0.3964], ["N", 0.3333, 0.6667, 0.3964], ["N", 0.3333, 0.1667, 0.3964], ["N", 0.5, 0.5, 0.3964], ["N", 0.6667, 0.8333, 0.3964], ["N", 0.5, 0.0, 0.3964], ["N", 0.6667, 0.3333, 0.3964], ["N", 0.8333, 0.6667, 0.3964], ["N", 0.8333, 0.1667, 0.3964], ["Ga", 0.0, 0.5, 0.3569], ["Ga", 0.1667, 0.8333, 0.3569], ["Ga", 0.0, 0.0, 0.3569], ["Ga", 0.1667, 0.3333, 0.3569], ["Ga", 0.3333, 0.6667, 0.3569], ["Ga", 0.3333, 0.1667, 0.3569], ["Ga", 0.5, 0.5, 0.3569], ["Ga", 0.6667, 0.8333, 0.3569], ["Ga", 0.5, 0.0, 0.3569], ["Ga", 0.6667, 0.3333, 0.3569], ["Ga", 0.8333, 0.6667, 0.3569], ["Ga", 0.8333, 0.1667, 0.3569], ["N", 0.1667, 0.6667, 0.344], ["N", 0.3333, 1.0, 0.344], ["N", 0.1667, 0.1667, 0.344], ["N", 0.3333, 0.5, 0.344], ["N", 0.5, 0.8333, 0.344], ["N", 0.5, 0.3333, 0.344], ["N", 0.6667, 0.6667, 0.344], ["N", 0.8333, 1.0, 0.344], ["N", 0.6667, 0.1667, 0.344], ["N", 0.8333, 0.5, 0.344], ["N", 0.0, 0.8333, 0.344], ["N", 1.0, 0.3333, 0.344], ["H", 0.3333, 1.0, 0.3234], ["H", 0.1667, 0.1667, 0.3234], ["H", 0.3333, 0.5, 0.3234], ["H", 0.5, 0.8333, 0.3234], ["H", 0.6667, 0.6667, 0.3234], ["H", 0.6667, 0.1667, 0.3234], ["H", 0.8333, 0.5, 0.3234], ["H", 0.0, 0.8333, 0.3234], ["H", 1.0, 0.3333, 0.3234], ["Ga", 0.9993, 0.5012, 0.9997], ["Ga", 0.1671, 0.8368, 0.0003], ["Ga", 0.0005, 0.0028, 0.9988], ["Ga", 0.1666, 0.3352, 0.0001], ["Ga", 0.332, 0.6687, 0.0005], ["Ga", 0.3319, 0.1682, 0.0004], ["Ga", 0.5028, 0.5025, 0.9987], ["Ga", 0.6671, 0.8341, 0.9992], ["Ga", 0.4983, 0.0009, 0.0007], ["Ga", 0.6664, 0.3353, 0.9994], ["Ga", 0.8328, 0.6671, 0.9985], ["Ga", 0.8323, 0.1685, 0.9992], ["N", 0.1653, 0.6682, 0.0131], ["N", 0.3327, 0.0026, 0.0135], ["N", 0.1651, 0.1678, 0.0128], ["N", 0.3358, 0.5023, 0.0123], ["N", 0.5009, 0.8346, 0.0127], ["N", 0.5003, 0.3358, 0.0126], ["N", 0.6678, 0.6678, 0.0123], ["N", 0.8333, 0.0017, 0.0121], ["N", 0.6664, 0.1688, 0.0127], ["N", 0.8329, 0.5019, 0.0124], ["N", 0.9978, 0.8346, 0.0121], ["N", 0.9996, 0.3347, 0.0127], ["Ga", 0.1663, 0.6668, 0.0523], ["Ga", 0.3332, 0.0004, 0.0526], ["Ga", 0.1662, 0.1665, 0.0522], ["Ga", 0.3341, 0.5002, 0.052], ["Ga", 0.5005, 0.8335, 0.0522], ["Ga", 0.5003, 0.334, 0.0521], ["Ga", 0.667, 0.6667, 0.0519], ["Ga", 0.8335, 0.0003, 0.0518], ["Ga", 0.6669, 0.1673, 0.0521], ["Ga", 0.8333, 0.5005, 0.052], ["Ga", 0.9993, 0.8334, 0.0518], ["Ga", 0.9999, 0.3335, 0.0521], ["N", 0.0, 0.5, 0.0654], ["N", 0.1667, 0.8333, 0.0654], ["N", 0.0, 0.0, 0.0654], ["N", 0.1667, 0.3333, 0.0654], ["N", 0.3333, 0.6667, 0.0654], ["N", 0.3333, 0.1667, 0.0654], ["N", 0.5, 0.5, 0.0654], ["N", 0.6667, 0.8333, 0.0654], ["N", 0.5, 0.0, 0.0654], ["N", 0.6667, 0.3333, 0.0654], ["N", 0.8333, 0.6667, 0.0654], ["N", 0.8333, 0.1667, 0.0654], ["Ga", 0.0, 0.5, 0.1049], ["Ga", 0.1667, 0.8333, 0.1049], ["Ga", 0.0, 0.0, 0.1049], ["Ga", 0.1667, 0.3333, 0.1049], ["Ga", 0.3333, 0.6667, 0.1049], ["Ga", 0.3333, 0.1667, 0.1049], ["Ga", 0.5, 0.5, 0.1049], ["Ga", 0.6667, 0.8333, 0.1049], ["Ga", 0.5, 0.0, 0.1049], ["Ga", 0.6667, 0.3333, 0.1049], ["Ga", 0.8333, 0.6667, 0.1049], ["Ga", 0.8333, 0.1667, 0.1049], ["N", 0.1667, 0.6667, 0.1178], ["N", 0.3333, 1.0, 0.1178], ["N", 0.1667, 0.1667, 0.1178], ["N", 0.3333, 0.5, 0.1178], ["N", 0.5, 0.8333, 0.1178], ["N", 0.5, 0.3333, 0.1178], ["N", 0.6667, 0.6667, 0.1178], ["N", 0.8333, 1.0, 0.1178], ["N", 0.6667, 0.1667, 0.1178], ["N", 0.8333, 0.5, 0.1178], ["N", 0.0, 0.8333, 0.1178], ["N", 1.0, 0.3333, 0.1178], ["Ga", 0.1667, 0.6667, 0.1574], ["Ga", 0.3333, 1.0, 0.1574], ["Ga", 0.1667, 0.1667, 0.1574], ["Ga", 0.3333, 0.5, 0.1574], ["Ga", 0.5, 0.8333, 0.1574], ["Ga", 0.5, 0.3333, 0.1574], ["Ga", 0.6667, 0.6667, 0.1574], ["Ga", 0.8333, 1.0, 0.1574], ["Ga", 0.6667, 0.1667, 0.1574], ["Ga", 0.8333, 0.5, 0.1574], ["Ga", 0.0, 0.8333, 0.1574], ["Ga", 1.0, 0.3333, 0.1574], ["N", 0.0, 0.5, 0.1703], ["N", 0.1667, 0.8333, 0.1703], ["N", 0.0, 0.0, 0.1703], ["N", 0.1667, 0.3333, 0.1703], ["N", 0.3333, 0.6667, 0.1703], ["N", 0.3333, 0.1667, 0.1703], ["N", 0.5, 0.5, 0.1703], ["N", 0.6667, 0.8333, 0.1703], ["N", 0.5, 0.0, 0.1703], ["N", 0.6667, 0.3333, 0.1703], ["N", 0.8333, 0.6667, 0.1703], ["N", 0.8333, 0.1667, 0.1703], ["Ga", 0.0, 0.5, 0.2098], ["Ga", 0.1667, 0.8333, 0.2098], ["Ga", 0.0, 0.0, 0.2098], ["Ga", 0.1667, 0.3333, 0.2098], ["Ga", 0.3333, 0.6667, 0.2098], ["Ga", 0.3333, 0.1667, 0.2098], ["Ga", 0.5, 0.5, 0.2098], ["Ga", 0.6667, 0.8333, 0.2098], ["Ga", 0.5, 0.0, 0.2098], ["Ga", 0.6667, 0.3333, 0.2098], ["Ga", 0.8333, 0.6667, 0.2098], ["Ga", 0.8333, 0.1667, 0.2098], ["N", 0.1667, 0.6667, 0.2228], ["N", 0.3333, 1.0, 0.2228], ["N", 0.1667, 0.1667, 0.2228], ["N", 0.3333, 0.5, 0.2228], ["N", 0.5, 0.8333, 0.2228], ["N", 0.5, 0.3333, 0.2228], ["N", 0.6667, 0.6667, 0.2228], ["N", 0.8333, 1.0, 0.2228], ["N", 0.6667, 0.1667, 0.2228], ["N", 0.8333, 0.5, 0.2228], ["N", 0.0, 0.8333, 0.2228], ["N", 1.0, 0.3333, 0.2228], ["H", 0.3333, 1.0, 0.2434], ["H", 0.1667, 0.1667, 0.2434], ["H", 0.3333, 0.5, 0.2434], ["H", 0.5, 0.8333, 0.2434], ["H", 0.6667, 0.6667, 0.2434], ["H", 0.6667, 0.1667, 0.2434], ["H", 0.8333, 0.5, 0.2434], ["H", 0.0, 0.8333, 0.2434], ["H", 1.0, 0.3333, 0.2434], ["O", 0.8324, 0.0053, 0.9188], ["Sc", 0.1551, 0.6609, 0.625], ["O", 0.3442, 0.5012, 0.6963], ["O", 0.6633, 0.8301, 0.6038], ["Zn", 0.6752, 0.8378, 0.8443], ["O", 0.712, 0.4372, 0.7619], ["Zn", 0.0165, 0.5474, 0.89], ["Sc", 0.2894, 0.6707, 0.8467], ["Sc", 0.6684, 0.6645, 0.6275], ["O", 0.1629, 0.9924, 0.6484], ["O", 0.9959, 0.6598, 0.6476], ["O", 0.2079, 0.1998, 0.9117], ["O", 0.5005, 0.5001, 0.6042], ["O", 0.3321, 0.6615, 0.6032], ["Sc", 0.8303, 0.9987, 0.6267], ["Zn", 0.185, 0.6535, 0.7854], ["Sc", 0.654, 0.8336, 0.6808], ["O", 0.9973, 0.5019, 0.9621], ["O", 0.6696, 0.8274, 0.9616], ["Sc", 0.4908, 0.1611, 0.9413], ["O", 0.6579, 0.6716, 0.6987], ["O", 0.6603, 0.1811, 0.699], ["O", 0.8006, 0.5375, 0.8128], ["O", 0.6505, 0.9794, 0.6496], ["Zn", 0.9705, 0.6548, 0.8319], ["Zn", 0.988, 0.1717, 0.9406], ["Zn", 0.8402, 0.746, 0.7052], ["Zn", 0.2886, 0.9414, 0.8382], ["Zn", 0.0299, 0.4778, 0.729], ["Zn", 0.8374, 0.0498, 0.8816], ["O", 0.3195, 0.8382, 0.8685], ["Zn", 0.7062, 0.5786, 0.7807], ["Sc", 0.501, 0.3299, 0.6269], ["O", 0.7747, 0.2484, 0.7501], ["Zn", 0.9604, 0.1066, 0.6864], ["Sc", 0.6681, 0.4975, 0.9358], ["O", 0.874, 0.4832, 0.7067], ["O", 0.0027, 0.8411, 0.9162], ["O", 0.8283, 0.1713, 0.9618], ["O", 0.3429, 0.0002, 0.7003], ["O", 0.6853, 0.655, 0.9102], ["O", 0.3239, 0.8151, 0.7601], ["O", 0.8023, 0.8361, 0.651], ["Sc", 0.5099, 0.4875, 0.6822], ["O", 0.1521, 0.6718, 0.9192], ["Zn", 0.1643, 0.0149, 0.9386], ["O", 0.1787, 0.6493, 0.7045], ["O", 0.6636, 0.3388, 0.9616], ["O", 0.832, 0.1639, 0.6043], ["Zn", 0.8248, 0.4984, 0.6296], ["Zn", 0.0159, 0.651, 0.6862], ["Sc", 0.3146, 0.6395, 0.6766], ["Sc", 0.3296, 0.8388, 0.9392], ["O", 0.992, 0.1636, 0.648], ["O", 0.4868, 0.9996, 0.9635], ["Zn", 0.0447, 0.0212, 0.8607], ["O", 0.9946, 0.307, 0.7061], ["Zn", 0.8524, 0.7335, 0.8861], ["Sc", 0.6941, 0.3524, 0.7266], ["O", 0.4985, 0.8403, 0.9206], ["Zn", 0.1638, 0.9889, 0.6897], ["O", 0.356, 0.3865, 0.8712], ["Sc", 0.3218, 0.8346, 0.7213], ["O", 0.6653, 0.3353, 0.6046], ["O", 0.3322, 0.1771, 0.963], ["O", 0.4992, 0.6734, 0.6514], ["O", 0.8309, 0.664, 0.9599], ["O", 0.8256, 0.4387, 0.9083], ["O", 0.3287, 0.1604, 0.6054], ["Zn", 0.0124, 0.6887, 0.9441], ["Zn", 0.6688, 0.1734, 0.6253], ["O", 0.1589, 0.7382, 0.8202], ["O", 0.6292, 0.9082, 0.8136], ["O", 0.2174, 0.0296, 0.8631], ["O", 0.4923, 0.1542, 0.6492], ["Sc", 0.163, 0.5053, 0.9397], ["O", 0.173, 0.5082, 0.6473], ["O", 0.4482, 0.0334, 0.8159], ["O", 0.3501, 0.6752, 0.8065], ["O", 0.0163, 0.1745, 0.8655], ["Sc", 0.8378, 0.8459, 0.9377], ["O", 0.5334, 0.3569, 0.7055], ["O", 0.1713, 0.8448, 0.9632], ["Zn", 0.5406, 0.0121, 0.6782], ["O", 0.4941, 0.7172, 0.8629], ["Zn", 0.667, 0.0022, 0.9398], ["O", 0.6546, 0.7037, 0.7751], ["Sc", 0.0008, 0.3363, 0.6274], ["O", 0.3456, 0.3364, 0.6488], ["Sc", 0.3255, 0.9895, 0.6287], ["Zn", 0.4774, 0.5734, 0.8881], ["Sc", 0.3712, 0.2276, 0.8836], ["Sc", 0.7057, 0.2519, 0.8865], ["Zn", 0.4663, 0.1876, 0.6878], ["Sc", 0.3317, 0.3394, 0.9402], ["Zn", 0.8348, 0.3349, 0.9423], ["O", 0.495, 0.3257, 0.9184], ["Zn", 0.5059, 0.8898, 0.8833], ["Zn", 0.1709, 0.8584, 0.8905], ["O", 0.9963, 0.9979, 0.6058], ["O", 0.3238, 0.0033, 0.9182], ["Zn", 0.6778, 0.372, 0.8335], ["O", 0.023, 0.8111, 0.7047], ["O", 0.7901, 0.9914, 0.7043], ["O", 0.4964, 0.9972, 0.6044], ["O", 0.643, 0.4971, 0.6495], ["Sc", 0.4927, 0.827, 0.6243], ["O", 0.1715, 0.3418, 0.9625], ["O", 0.3382, 0.5113, 0.9191], ["Zn", 0.64, 0.0784, 0.8271], ["O", 0.0297, 0.3386, 0.9165], ["Zn", 0.5305, 0.7219, 0.795], ["O", 0.4712, 0.8267, 0.6966], ["O", 0.3284, 0.8152, 0.6467], ["O", 0.1698, 0.832, 0.6038], ["O", 0.5133, 0.5072, 0.9606], ["O", 0.0009, 0.0072, 0.9609], ["Zn", 0.9968, 0.8282, 0.6284], ["Zn", 0.787, 0.1313, 0.7254], ["O", 0.1404, 0.1449, 0.6973], ["O", 0.6758, 0.0632, 0.8681], ["Zn", 0.8503, 0.3234, 0.6836], ["Zn", 0.4183, 0.8894, 0.7932], ["O", 0.3246, 0.6712, 0.963], ["O", 0.7578, 0.2695, 0.8166], ["O", 0.6441, 0.1547, 0.9198], ["O", 0.8336, 0.3323, 0.6461], ["Zn", 0.1867, 0.3304, 0.7012], ["O", 0.0051, 0.4941, 0.6031], ["Zn", 0.3284, 0.4885, 0.6245], ["Sc", 0.1569, 0.3424, 0.8849], ["Zn", 0.4922, 0.6788, 0.9429], ["O", 0.8309, 0.6686, 0.6057], ["Sc", 0.17, 0.1672, 0.6314], ["O", 0.1439, 0.5092, 0.8675], ["O", 0.9847, 0.689, 0.87], ["O", 0.1619, 0.3221, 0.6049], ["Sc", 0.8331, 0.378, 0.7824], ["O", 0.8438, 0.8758, 0.8623], ["O", 0.0318, 0.5048, 0.7671], ["O", 0.571, 0.2809, 0.8644]]}, "definitions": "The barrier for holes is the channel's valence edge less the insulator's, and that for electrons is the insulator's conduction edge less the channel's. By our own rule, the glass's valence edge passes over one filled level for every 20 anions, which in oxides usually puts it 0.2 to 0.7 eV under the highest, and with nitrogen can put it further. Its conduction edge passes over up to as many empty levels that are spread over fewer than ten atoms.", "run_times": ["r²SCAN and HSE06 on the channel's crystal (4 atoms): 11 s on 16 vCPUs (Intel Xeon).", "melt, quench and vibrations of the glass with PET-MAD, 6 runs (121 atoms): 1,532 to 2,779 s each on 4 vCPUs (AMD EPYC, Intel Xeon).", "r²SCAN relaxation of the glass in the DFT code, 6 runs (121 atoms): 198 to 556 s each on 16 vCPUs (AMD EPYC, Intel Xeon).", "levels of the glass in the DFT code, once with HSE06 and twice with dielectric-dependent PBE0, 6 runs (121 atoms): 420 to 1,261 s each on 16 vCPUs (AMD EPYC, Intel Xeon).", "melt and quench of the insulator on the channel with PET-MAD, 10 runs (309 atoms): 1,055 to 1,613 s each on 16 vCPUs (AMD EPYC, Intel Xeon).", "r²SCAN relaxation of the stack in the DFT code, 10 runs (399 atoms): 296 to 3,161 s each on 16 vCPUs (AMD EPYC, Intel Xeon)."]}